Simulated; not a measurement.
{"formula": "MoO2", "space_group": "P4_2/mnm", "property": "core-level binding energy in X-ray photoemission", "of": {"line": "O 1s"}, "method": {"name": "r²SCAN+U (U = 2.7 eV on Mo) without the valence electrons' spin–orbit coupling, with a core electron lifted to the Fermi level on one atom in a supercell of 48 atoms, and the valence electrons relaxed (ΔSCF)", "program": "dft", "known_error": "We have set no line with a U against a measurement. Without one, r²SCAN's own energies in crystals with a gap were usually too high, by up to 1.3 eV for a 1s line and 3.8 for others."}, "notes": ["The spins were started in the crystal's ferromagnetic order.", "The energies are the calculation's own, with no measured line to set their scale. In the supercell, the DFT code's search for a lower state of the electrons was off. Satellites, vibrations and surfaces are left out.", "The remaining notes are on the crystal's structure and ground state.", "r²SCAN+U can choose the wrong magnetic order, or give one to a crystal that really has none."], "caution": "Some of these results are doubtful; see the notes after them.", "structure": {"cell": {"a": 4.654, "c": 3.202}, "sites": [["Mo", "2a", 0, 0, 0], ["O", "4f", 0.3034, 0.3034, 0]], "relaxed_in": "r²SCAN+U (U = 2.7 eV on Mo)", "starting_structure": "a calculated one from the Materials Project"}, "values": {"binding_energy_from_the_fermi_level_eV": 529.24, "counted_from": "the Fermi level"}, "ground_state": {"method": "r²SCAN+U", "program": "dft", "energy_above_hull_meV_per_atom": 0, "magnetic_order": "ferromagnetic"}, "notes_on_the_results": {"notes": ["A magnetic oxide or halide that has no gap here may be a false metal, whose orbitals can rearrange throughout the supercell once the hole lowers the symmetry, and so make the hole too cheap. A cell of 24 atoms gives the same cost within 0.1 eV, which shows no sign of such a rearrangement. It doesn't tell whether the real crystal has a gap.", "The remaining notes are on the crystal's structure and ground state.", "Learned potentials relaxed some other structures of this formula and put them higher, and DFT didn't calculate them, so one may still be lower.", "The crystal comes out as a metal with its U, which suits insulators: a U favours moments, and an order of charges or orbitals that would open a gap can be missed.", "A U works against bonds between atoms of Mo or W, and favours moments in their place: in our tests with r²SCAN, it removed the pairs of MoO₂'s measured structure, and took the real La₂Mo₂O₇ from 9 to 67 meV per atom above the hull. Here such atoms have moments and lie near enough to bond, so those moments, the structure and any gap may be false, and the crystal may seem more stable than it is."]}, "run_times": {"this_property": ["r²SCAN+U single point, 2 runs (6 atoms, spin-polarised): 6 s (600 k-points) and 18 s (300 k-points) on 4 vCPUs.", "r²SCAN+U ΔSCF core-level binding energy from a ground state and a core-hole run, 2 runs (75 k-points, spin-polarised): 30 s (24 atoms) and 6.6 min (48 atoms) on 16 vCPUs.", "r²SCAN single point (6 atoms, 600 k-points, spin-polarised): 6 s on 4 vCPUs (AMD EPYC).", "r²SCAN ΔSCF core-level binding energy from a ground state and a core-hole run (48 atoms, 75 k-points, spin-polarised): 2.1 min on 16 vCPUs (AMD EPYC).", "Together these used 2.5 vCPU-hours."]}}